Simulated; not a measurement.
{"formula": "La6P2NTe3", "space_group": "C2/m", "property": "optical response and colour of a metal", "method": {"name": "r²SCAN+rVV10", "program": "dft", "known_error": "In our tests on 21 metals, its reflectance near 633 nm missed the measured one by 4 percentage points in the median, but by 19 to 28 in copper, TiN and AuAl₂, and in an earlier test by 38 in VN."}, "notes": ["The spectrum is that of independent particles, without local fields or spin–orbit coupling. The free electrons' damping isn't calculated, but taken as 0.1 eV. The transitions between bands are smeared by 0.1 eV, and their lifetimes, which would smooth peaks and dips, are left out.", "A reflectance is a flat surface's at normal incidence, and the colour is that of its mirror reflection in daylight. They and ε are means over polarisations. The film is free-standing and has that mean ε, and the sunlight is AM1.5G. The sphere is far smaller than the wavelength, and a value for a range is a mean over photon energy.", "r²SCAN+rVV10 misplaces the f levels of La, so the transitions from or to them are unreliable.", "The lowest plasmon is taken as the first energy at which ε₁ rises through zero with an ε₂ under 2, or under 5 if that zero is sharp. The strongest peak of energy loss can lie far higher. Over 8 eV ε₁ often grazes zero, so the plasmon can be many eV wide, and another zero could have counted. Its energy hasn't been tested against measurement."], "structure": {"cell": {"a": 7.353, "b": 12.695, "c": 7.764, "beta": 108.44}, "sites": [["La", "4i", 0.2437, 0, 0.7884], ["La", "8j", 0.2235, 0.1556, 0.204], ["P", "4g", 0, 0.3343, 0], ["N", "2a", 0, 0, 0], ["Te", "2d", 0, 0.5, 0.5], ["Te", "4h", 0, 0.1745, 0.5]], "relaxed_in": "r²SCAN+rVV10", "starting_structure": "a calculated one from the Alexandria database"}, "values": {"unscreened_plasma_energy_of_free_electrons_eV": 3.0, "least_unscreened_plasma_energy_over_polarisations_eV": 2.04, "polarisation_of_plasmon_and_onset": "in the direction in which the crystal conducts best", "lowest_plasmon_eV": 14.25, "interband_onset_eV": null, "reflectance_percent": {"450 nm": 27, "550 nm": 26, "633 nm": 22, "650 nm": 21}, "permittivity_at_633_nm": {"ε1": 6.9, "ε2": 2.6}, "interband_ε2": {"0.5 eV": 13, "0.75 eV": 6.9, "1 eV": 8.7, "1.25 eV": 6.7, "1.5 eV": 3.0, "2 eV": 2.7, "3 eV": 5.7, "5 eV": 7.9}, "colour_CIELAB": {"L*": 58, "a*": -4, "b*": -3, "C*": 5}, "sunlight_absorbed_by_an_opaque_piece_percent": 66, "daylight_through_a_10_nm_film_percent": 61, "width_of_hyperbolic_range_eV": 0.36, "absorption_of_a_small_sphere_in_water_um2_per_um3": {"400 to 700 nm": 7.6, "700 to 1350 nm": 14}, "mean_interband_ε2_from_800_to_2500_nm": 7.6}, "ground_state": {"method": "r²SCAN+rVV10", "program": "dft", "energy_above_hull_meV_per_atom": 70, "magnetic_order": "none"}, "notes_on_the_results": {"notes": ["The free electrons' plasma energy is 3.00 eV (3.4 along a, 3.4 along b and 2.0 perpendicular to the ab plane). The plasmon is given for light polarised in the direction in which the crystal conducts best. That polarisation's ε₁ first rises through zero at 1.44 eV, but with an ε₂ of 2.4 that is too damped to count as a plasmon. With such a loss a zero counts only if its width is under a fifth of its energy, and this one's width is 0.33 eV. The lowest zero that is sharp, or has little loss, is the plasmon at 14.25 eV.", "Up to 8 eV, the mean ε₂ of the transitions between bands has a local peak of 10 at 4.2 eV. For light polarised in the direction in which the crystal conducts best, the ε₂ of the transitions between bands is already over 1 at 0.3 eV, the lowest energy that is looked at, so no onset is given. A clear window, in which it stays under 1 just above the plasmon, is looked for only where the plasmon lies under 5 eV.", "At 633 nm, depending on the polarisation, the reflectance runs from 21 to 23%, a contrast of 2 points.", "Between 0.5 and 5 eV, a small sphere of it in water absorbs with its most prominent peak at 1.30 eV, where its cross-section for each volume is 26 μm² per μm³ and ε is −2.1 + 3.5i for the polarisation that absorbs most. By 5 eV that cross-section has risen further, to 42. The sphere's plasmon needs ε₁ near −3.5 and a small ε₂.", "From 0.63 eV to 0.99 eV the crystal is hyperbolic: ε₁ is negative for one polarisation and positive for another, and in both larger in size than ε₂. The loss matters least at 0.72 eV, where ε is −20 + 13i along a and 8.9 + 2.8i perpendicular to the ab plane. Its lower end is set by the positive ε₁, and just beyond it ε is 3.1 + 3.1i perpendicular to the ab plane. Its upper end is set by the positive ε₁, and just beyond it ε is 15 + 15i perpendicular to the ab plane."]}, "run_times": {"this_property": ["r²SCAN+rVV10 single point with independent-particle optics (12 atoms, 192 k-points, 232 bands, k·p interpolation between the k-points): 2.1 min on 16 vCPUs (AMD EPYC)."]}}